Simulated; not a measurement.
{"case": "P in place of Si at the interface of TaSi₂(10-10) on Si(001)", "method": "The results below are calculated by density functional theory, and not measured. Each follows the name of its functional. The learned potential PET-MAD relaxed 275 starting structures. From its lowest and displacements of the best, r²SCAN in our DFT code (PAW, 500 eV, Gaussian smearing of 0.1 eV) relaxed 29 to 0.02 eV/Å on a shifted 3×2 k-mesh, and gave the listed sites' values on 6×4. The slab has a dipole correction. Its two ends are held, at the distance that PET-MAD's relaxation or else the clean cell gave, unless r²SCAN's stress across it was over 0.3 GPa and so reset that. HSE06, also in our DFT code, ran on the whole cell at r²SCAN's structures. Its value is its difference from r²SCAN on 3×2, added to r²SCAN's. Taking that on 2×1 instead moves the energies and shifts that are given by up to 0.05 eV. For 4 of HSE06's sites our DFT code warned that a state with a gap or unpaired electrons might lie lower, which wasn't pursued. Band edges are the bulk crystal's in the same functional, placed in the cell by the potential at its atoms. For the lower density, only each region's lowest site, and any undistorted rival of a distorted one, were relaxed again by r²SCAN in a wider cell, with spin where they had it and values on 3×3. The meshes leave a change of under about 0.03 eV between the densities unresolved. A site has spin only where a moment is given. Nothing has spin–orbit coupling.", "check_against_measurements": "This method failed its check against measurements: r²SCAN missed 14 segregation and partition energies at silicides and germanides by 0.46 eV (root mean square), against 0.28 eV for guessing zero, though nearly all of those rest on one study each and about half weren't at equilibrium. Its shifts at the lowest site missed 22 measured changes in the effective barrier, mostly at unknown densities of dopant, by 0.26 eV, against 0.29 eV for guessing no change, and had the right sign for only 11 of the 15 that were 0.1 eV or more. No measurement tested the segregation energy from the semiconductor's interior, which site is lowest, the barriers themselves, or any value in HSE06 or at the lower density.", "numerical_checks": "In 24 cases at contacts, r²SCAN single points in VASP came within 0.08 eV of our DFT code's for one segregation energy each and any shift, and a finer k-mesh moved those by up to 0.04 eV. A longer search found no lower site for that energy but for a form of Se in Si that only a dense sheet can take. A slab thinner by a fifth moved four dopants' energies at one contact by up to 0.07 eV from the semiconductor's interior and 0.13 eV from the metal's.", "limits": "This is one ordered interface at 0 K, with one dopant atom in each cell. It has no steps, dislocations, vacancies, clusters or second phases, which can dominate a real sample, and nothing tests whether so much of the dopant would dissolve.", "interface": "Calculated figures here are r²SCAN's, unless another method is named. TaSi₂ (CrSi₂ type, space group P6_222, with a = 4.78 and c = 6.56 Å before straining) is laid with its (10-10) face on Si(001), and its [0 0 0 1] direction along the semiconductor's [7 −1 0]. The semiconductor has r²SCAN's own lattice, and the contact is strained to fit it, by −2.0% along that direction and −3.4% across it, with a shear strain of 2.7%. That leaves it under a mean compression of 10.0 GPa, which a relaxed film lacks. That stress raises a dopant's energy inside the contact by about 0.31 eV for each 5 Å³ that it adds, and does the opposite for one that shrinks the crystal. This orientation was picked because it fits a small cell, and needn't be the one in which a real film grows. The Si ends in a plane of 6 Si. The next plane has 6 Si, and the one over it 3 Si. The bonds from the semiconductor to the contact, up to 1.2 times the sum of the covalent radii, are 12 Si–Si of 2.35 to 2.50 Å and 4 Si–Ta of 2.77 to 3.05 Å. The slab has 27 Å of the semiconductor under 17 Å of the contact. The contact's far face is held on the strained crystal's sites, and is bare. Hydrogen closes every bond of the semiconductor's far face. The learned potential PET-MAD searched over where each crystal ends and how the two lie, with single atoms of Ta and Si added or removed, and r²SCAN relaxed 10 of its lowest structures. The lowest of those was taken. Short anneals with that potential then found no lower arrangement of the same atoms. The search may have missed a lower structure, and kept only abrupt ones, so any mixing or further reaction of the two crystals is left out. The structure wasn't compared with a measured one.", "definitions": "The segregation energy is that of the cell with P on the lowest site found at the interface, less that with it on the lowest found in one side's interior, both in place of Si. It is negative where the dopant prefers the interface, which reaches from about 3.7 Å under the boundary to 4.0 Å over it. The boundary is the height at which Si, below, meets TaSi₂. The energies in sites count from that lowest site at the interface. Every cell is neutral and has one dopant, so in an interior too the dopants form a sheet. Its carriers can pass to the other side, 1 to 2 nm away, so that reference isn't a bulk crystal's at a set Fermi level. The shift is the doped cell's barrier for electrons less the clean cell's, from the electrostatic potential at the deep atoms of each side, so that it includes any band bending in the first 1 to 2 nm. The barrier for holes changes by as much the other way. A barrier lies between the Fermi level and a band edge of bulk Si, and is negative where the Fermi level is in that band. P was also tried in place of Ta or as an interstitial, with DFT only where the potential put that near the lowest. Sites that replace different atoms are compared at the chemical potentials that the crystals Si and TaSi₂ set.", "warnings": ["Some of these results are doubtful; see the notes after them."], "dopant_density_in_1e14_per_cm2": 1.12, "segregation_energy_eV": {"from the interior of Si": {"r2SCAN": -0.95, "HSE06": -1.06}, "from the interior of TaSi₂": {"r2SCAN": -0.54, "HSE06": -0.53}}, "electron_barrier_shift_eV": {"r2SCAN": 0.0, "HSE06": 0.0}, "lowest_site_at_the_interface": {"relaxed_in": "r2SCAN", "place": "the first atomic layer of TaSi₂", "sort": "in place of Si", "height_over_the_boundary_A": 0.8, "neighbours": "2 Si at 2.41 to 2.52 Å and 3 Ta at 2.55 to 2.67 Å", "replaces_atom": 129}, "partition_energy_eV": {"inside TaSi₂ less inside Si": {"r2SCAN": -0.41, "HSE06": -0.53}}, "barriers_eV": {"r2SCAN": {"clean": {"for electrons": 0.43, "for holes": 0.35}, "doped": {"for electrons": 0.43, "for holes": 0.35}}, "HSE06": {"clean": {"for electrons": 0.58, "for holes": 0.57}, "doped": {"for electrons": 0.58, "for holes": 0.57}}}, "at_a_lower_density_in_r2SCAN": {"dopant_density_in_1e14_per_cm2": 0.56, "segregation_energy_eV": {"from the interior of Si": -0.84, "from the interior of TaSi₂": -0.51}, "electron_barrier_shift_eV": 0.0, "neighbours_at_the_interface": "2 Si at 2.41 to 2.51 Å and 3 Ta at 2.55 to 2.68 Å"}, "sites": [{"relaxed_in": "r2SCAN", "place": "the interior of Si", "sort": "in place of Si", "height_over_the_boundary_A": -14.3, "neighbours": "4 Si at 2.35 to 2.36 Å", "replaces_atom": 72, "counts_as_the_interface": false, "energy_eV": {"r2SCAN": 0.95, "HSE06": 1.06}, "raises_the_upper_ends_levels_against_the_lowers_by_eV": {"r2SCAN": 0.54}}, {"relaxed_in": "r2SCAN", "place": "the sixth atomic layer of Si", "sort": "in place of Si", "height_over_the_boundary_A": -7.5, "neighbours": "4 Si at 2.34 to 2.36 Å", "replaces_atom": 68, "counts_as_the_interface": false, "energy_eV": {"r2SCAN": 0.8}, "raises_the_upper_ends_levels_against_the_lowers_by_eV": {"r2SCAN": 0.49}}, {"relaxed_in": "r2SCAN", "place": "the third atomic layer of Si", "sort": "in place of Si", "height_over_the_boundary_A": -3.5, "neighbours": "4 Si at 2.34 to 2.38 Å", "replaces_atom": 116, "counts_as_the_interface": true, "energy_eV": {"r2SCAN": 0.53, "HSE06": 0.53}, "electron_barrier_shift_eV": {"r2SCAN": -0.34, "HSE06": -0.41}}, {"relaxed_in": "r2SCAN", "place": "the second atomic layer of Si", "sort": "in place of Si", "height_over_the_boundary_A": -2.2, "neighbours": "4 Si at 2.31 to 2.36 Å", "replaces_atom": 117, "counts_as_the_interface": true, "energy_eV": {"r2SCAN": 0.32}, "electron_barrier_shift_eV": {"r2SCAN": -0.21}}, {"relaxed_in": "r2SCAN", "place": "the first atomic layer of Si", "sort": "in place of Si", "height_over_the_boundary_A": -0.9, "neighbours": "4 Si at 2.30 to 2.43 Å", "replaces_atom": 123, "counts_as_the_interface": true, "energy_eV": {"r2SCAN": 0.34}, "electron_barrier_shift_eV": {"r2SCAN": -0.1}}, {"relaxed_in": "r2SCAN", "place": "the first atomic layer of TaSi₂", "sort": "in place of Si", "height_over_the_boundary_A": 0.8, "neighbours": "2 Si at 2.41 to 2.52 Å and 3 Ta at 2.55 to 2.67 Å", "replaces_atom": 129, "counts_as_the_interface": true, "energy_eV": {"r2SCAN": 0.0, "HSE06": 0.0}, "electron_barrier_shift_eV": {"r2SCAN": 0.0, "HSE06": 0.0}}, {"relaxed_in": "r2SCAN", "place": "the second atomic layer of TaSi₂", "sort": "in place of Si", "height_over_the_boundary_A": 1.6, "neighbours": "2 Si at 2.31 to 2.37 Å and 3 Ta at 2.52 to 2.67 Å", "replaces_atom": 149, "counts_as_the_interface": true, "energy_eV": {"r2SCAN": 0.26}, "electron_barrier_shift_eV": {"r2SCAN": -0.02}}, {"relaxed_in": "r2SCAN", "place": "the interior of TaSi₂", "sort": "in place of Si", "height_over_the_boundary_A": 7.2, "neighbours": "5 Ta at 2.50 to 2.80 Å and 3 Si at 2.57 to 2.70 Å", "replaces_atom": 229, "counts_as_the_interface": false, "energy_eV": {"r2SCAN": 0.54, "HSE06": 0.53}}, {"relaxed_in": "r2SCAN", "place": "the interior of TaSi₂", "sort": "in place of Si", "height_over_the_boundary_A": 7.8, "neighbours": "5 Ta at 2.47 to 2.77 Å and 3 Si at 2.54 to 2.58 Å", "replaces_atom": 182, "counts_as_the_interface": false, "energy_eV": {"r2SCAN": 0.58}}], "change_in_an_electrons_potential_energy": {"about": "In r²SCAN, with the dopant on that lowest site: the median over the other atoms in slices of 4 Å, against the deep atoms of Si.", "height_over_the_boundary_A": [-27, -22, -18, -14, -10, -6, -2, 2, 6, 10, 14, 17], "eV": [0.0, 0.0, 0.0, 0.0, 0.0, 0.0, 0.01, 0.01, 0.0, 0.0, 0.0, 0.0]}, "structures": {"about": "Cartesian positions in Å, both relaxed in r²SCAN. The doped one has the lowest site at the interface, and began from PET-MAD's relaxed structure. Atoms count from 1.", "cell": [[7.6993, 0.0, 0.0], [0.0, 11.5489, 0.0], [0.0, 0.0, 59.7126]], "boundary_z": 35.73, "held_atoms": [1, 2, 9, 10, 17, 18, 25, 26, 33, 34, 41, 42, 49, 50, 51, 52, 53, 54, 55, 56, 57, 58, 59, 60, 197, 199, 201, 202, 203, 204, 221, 223, 225, 226, 227, 228, 245, 247, 249, 250, 251, 252], "clean": ["Si 3.537 7.679 7.872", "Si 3.884 9.604 9.158", "Si 5.804 5.755 10.519", "Si 5.768 7.680 11.878", "Si 7.693 3.830 13.238", "Si 7.695 5.756 14.599", "Si 1.921 1.906 15.960", "Si 1.921 3.831 17.320", "Si 3.537 11.529 7.873", "Si 3.884 1.905 9.159", "Si 5.804 9.604 10.518", "Si 5.768 11.529 11.878", "Si 7.693 7.680 13.238", "Si 7.695 9.605 14.599", "Si 1.921 5.756 15.960", "Si 1.921 7.680 17.322", "Si 3.537 3.830 7.873", "Si 3.884 5.755 9.159", "Si 5.804 1.905 10.519", "Si 5.768 3.830 11.878", "Si 7.693 11.529 13.238", "Si 7.695 1.905 14.599", "Si 1.921 9.605 15.961", "Si 1.920 11.530 17.322", "Si 7.385 7.679 7.876", "Si 0.035 9.604 9.160", "Si 1.955 5.755 10.519", "Si 1.919 7.680 11.878", "Si 3.843 3.830 13.239", "Si 3.846 5.756 14.599", "Si 5.771 1.905 15.960", "Si 5.771 3.831 17.320", "Si 7.385 11.529 7.875", "Si 0.035 1.905 9.161", "Si 1.956 9.604 10.518", "Si 1.919 11.529 11.878", "Si 3.843 7.680 13.239", "Si 3.846 9.605 14.600", "Si 5.771 5.756 15.960", "Si 5.771 7.680 17.322", "Si 7.385 3.830 7.876", "Si 0.034 5.755 9.161", "Si 1.956 1.905 10.519", "Si 1.919 3.830 11.878", "Si 3.843 11.529 13.239", "Si 3.846 1.905 14.599", "Si 5.771 9.605 15.961", "Si 5.770 11.530 17.322", "H 2.064 7.679 7.667", "H 4.106 7.679 6.500", "H 2.064 11.529 7.669", "H 4.104 11.529 6.500", "H 2.064 3.830 7.669", "H 4.104 3.831 6.500", "H 0.250 7.678 6.502", "H 5.911 7.680 7.675", "H 5.911 11.530 7.676", "H 0.250 11.529 6.502", "H 5.911 3.830 7.675", "H 0.250 3.830 6.502", "Si 3.845 11.531 18.683", "Si 3.845 1.908 20.043", "Si 5.770 9.606 21.405", "Si 5.771 11.534 22.764", "Si 7.694 7.677 24.123", "Si 7.695 9.606 25.475", "Si 1.914 5.759 26.853", "Si 1.911 7.694 28.201", "Si 3.846 3.832 29.580", "Si 3.846 3.831 18.680", "Si 3.846 5.754 20.043", "Si 5.770 1.909 21.404", "Si 5.770 3.831 22.769", "Si 7.696 11.535 24.123", "Si 0.002 1.907 25.491", "Si 1.919 9.608 26.834", "Si 1.925 11.519 28.209", "Si 3.833 7.701 29.558", "Si 3.846 7.680 18.683", "Si 3.846 9.606 20.044", "Si 5.770 5.754 21.404", "Si 5.770 7.679 22.764", "Si 7.695 3.832 24.130", "Si 7.690 5.757 25.491", "Si 1.924 1.906 26.859", "Si 1.920 3.836 28.218", "Si 3.859 11.513 29.558", "Si 7.695 11.531 18.683", "Si 7.695 1.908 20.044", "Si 1.921 9.605 21.405", "Si 1.922 11.533 22.764", "Si 3.845 7.678 24.125", "Si 3.846 9.606 25.478", "Si 5.768 5.758 26.859", "Si 5.766 7.694 28.209", "Si 7.696 3.832 29.583", "Si 7.695 3.831 18.681", "Si 7.696 5.754 20.044", "Si 1.921 1.909 21.404", "Si 1.922 3.832 22.769", "Si 3.846 11.534 24.125", "Si 3.848 1.906 25.495", "Si 5.772 9.604 26.834", "Si 5.780 11.519 28.201", "Si 7.692 7.704 29.571", "Si 7.695 7.680 18.683", "Si 7.695 9.606 20.044", "Si 1.922 5.754 21.404", "Si 1.921 7.678 22.764", "Si 3.846 3.832 24.134", "Si 3.843 5.758 25.495", "Si 5.778 1.905 26.853", "Si 5.771 3.828 28.218", "Si 0.000 11.509 29.571", "Si 3.867 5.784 30.913", "Si 5.744 1.889 32.263", "Si 5.791 3.859 33.544", "Si 7.455 11.457 35.119", "Si 6.949 2.013 36.341", "Si 3.846 9.607 30.946", "Si 5.791 5.825 32.282", "Si 5.940 7.699 33.747", "Si 7.696 3.834 34.904", "Si 0.746 5.654 36.341", "Si 3.825 1.881 30.913", "Si 5.756 9.599 32.333", "Si 5.617 11.537 33.668", "Si 0.235 7.760 35.120", "Si 1.430 9.480 36.501", "Si 0.012 5.782 30.920", "Si 1.900 1.840 32.282", "Si 1.901 3.807 33.544", "Si 3.707 11.512 35.083", "Si 3.561 2.022 36.344", "Si 7.696 9.607 30.973", "Si 1.947 5.777 32.264", "Si 2.074 7.677 33.669", "Si 3.846 3.833 34.869", "Si 4.135 5.643 36.344", "Si 7.680 1.883 30.920", "Si 1.936 9.615 32.333", "Si 1.752 11.515 33.747", "Si 3.986 7.702 35.083", "Si 3.849 9.607 36.602", "Ta 2.439 4.246 37.897", "Ta 5.257 3.420 37.897", "Si 7.698 3.833 38.649", "Si 3.675 2.134 39.322", "Si 6.311 5.691 37.345", "Si 4.022 5.532 39.322", "Ta 1.086 6.067 42.060", "Ta 6.416 5.770 40.049", "Ta 4.037 5.450 42.062", "Si 2.344 4.178 40.597", "Si 5.353 3.489 40.597", "Si 5.122 7.679 41.328", "Ta 4.976 0.291 37.838", "Ta 0.172 11.297 37.847", "Si 2.600 11.515 38.672", "Si 6.241 9.854 39.250", "Si 1.385 1.975 37.345", "Si 6.578 1.664 39.294", "Ta 3.660 2.216 42.062", "Ta 1.281 1.897 40.049", "Ta 6.611 1.599 42.059", "Si 4.918 0.318 40.595", "Si 0.231 11.189 40.607", "Si 7.698 3.833 41.331", "Ta 7.525 7.917 37.847", "Ta 2.722 7.375 37.838", "Si 5.098 7.700 38.672", "Si 1.119 6.002 39.294", "Si 6.269 9.734 36.500", "Si 1.456 9.361 39.250", "Ta 6.217 9.918 42.037", "Ta 3.849 9.608 40.049", "Ta 1.481 9.298 42.037", "Si 7.466 8.026 40.607", "Si 2.779 7.349 40.595", "Si 2.575 11.536 41.328", "Si 6.413 5.757 42.890", "Si 2.402 4.098 43.489", "Si 2.727 7.419 43.485", "Ta 7.498 7.998 46.238", "Ta 5.131 7.684 44.199", "Ta 2.767 7.373 46.242", "Si 1.054 6.102 44.808", "Si 5.134 7.683 47.097", "Si 4.076 5.415 44.812", "Si 1.118 6.031 47.681", "Si 3.849 9.608 45.543", "Si 1.447 9.335 47.683", "Ta 6.220 9.953 50.417", "Ta 3.849 9.608 48.416", "Ta 1.477 9.263 50.417", "Si 7.452 8.031 49.001", "Si 3.849 9.608 51.290", "Si 2.811 7.335 49.002", "Si 7.537 7.947 51.902", "Si 2.565 11.532 49.824", "Si 0.160 11.270 51.902", "Ta 2.566 11.533 52.601", "Si 6.188 9.952 53.213", "Si 1.510 9.265 53.213", "Si 1.284 1.909 42.890", "Si 4.970 0.248 43.485", "Si 5.295 3.569 43.489", "Ta 2.364 4.145 46.244", "Ta 7.698 3.833 44.200", "Ta 5.334 3.522 46.244", "Si 3.622 2.251 44.812", "Si 7.698 3.834 47.095", "Si 6.644 1.565 44.808", "Si 3.684 2.181 47.682", "Si 6.414 5.760 45.538", "Si 4.014 5.486 47.682", "Ta 1.087 6.101 50.418", "Ta 6.415 5.758 48.420", "Ta 4.045 5.414 50.416", "Si 2.320 4.183 49.001", "Si 6.415 5.759 51.290", "Si 5.377 3.485 49.001", "Si 2.405 4.097 51.902", "Si 5.132 7.684 49.824", "Si 2.727 7.420 51.902", "Ta 5.132 7.683 52.601", "Si 1.055 6.102 53.213", "Si 4.077 5.415 53.213", "Si 3.849 9.608 42.885", "Si 7.533 7.948 43.481", "Si 0.164 11.268 43.481", "Ta 4.931 0.294 46.242", "Ta 2.567 11.532 44.199", "Ta 0.199 11.218 46.238", "Si 6.186 9.950 44.806", "Si 2.563 11.533 47.097", "Si 1.512 9.265 44.806", "Si 6.251 9.881 47.683", "Si 1.283 1.907 45.538", "Si 6.580 1.636 47.681", "Ta 3.652 2.253 50.416", "Ta 1.282 1.909 48.420", "Ta 6.610 1.566 50.418", "Si 4.886 0.332 49.002", "Si 1.282 1.909 51.290", "Si 0.245 11.185 49.001", "Si 4.971 0.248 51.902", "Si 7.698 3.834 49.822", "Si 5.293 3.570 51.902", "Ta 7.699 3.834 52.601", "Si 3.621 2.252 53.213", "Si 6.643 1.566 53.213"], "doped": ["Si 3.537 7.679 7.838", "Si 3.884 9.604 9.124", "Si 5.802 5.756 10.486", "Si 5.760 7.681 11.847", "Si 7.683 3.832 13.209", "Si 7.681 5.758 14.571", "Si 1.905 1.908 15.933", "Si 1.900 3.834 17.295", "Si 3.537 11.529 7.839", "Si 3.884 1.905 9.124", "Si 5.803 9.605 10.486", "Si 5.760 11.530 11.847", "Si 7.683 7.682 13.209", "Si 7.681 9.607 14.571", "Si 1.905 5.759 15.933", "Si 1.900 7.683 17.297", "Si 3.537 3.830 7.839", "Si 3.884 5.755 9.125", "Si 5.803 1.906 10.486", "Si 5.760 3.831 11.847", "Si 7.683 11.531 13.208", "Si 7.681 1.907 14.571", "Si 1.905 9.608 15.934", "Si 1.900 11.533 17.297", "Si 7.385 7.679 7.841", "Si 0.035 9.604 9.126", "Si 1.953 5.756 10.486", "Si 1.911 7.681 11.847", "Si 3.834 3.832 13.209", "Si 3.831 5.758 14.571", "Si 5.755 1.908 15.933", "Si 5.750 3.834 17.295", "Si 7.385 11.529 7.841", "Si 0.035 1.905 9.126", "Si 1.954 9.605 10.486", "Si 1.911 11.531 11.847", "Si 3.834 7.682 13.209", "Si 3.831 9.607 14.572", "Si 5.755 5.759 15.933", "Si 5.750 7.683 17.297", "Si 7.385 3.830 7.841", "Si 0.034 5.755 9.126", "Si 1.954 1.906 10.486", "Si 1.911 3.832 11.847", "Si 3.834 11.531 13.209", "Si 3.831 1.908 14.571", "Si 5.755 9.608 15.934", "Si 5.750 11.533 17.297", "H 2.064 7.679 7.633", "H 4.106 7.679 6.466", "H 2.064 11.529 7.635", "H 4.104 11.529 6.466", "H 2.064 3.830 7.635", "H 4.104 3.831 6.466", "H 0.250 7.678 6.468", "H 5.911 7.680 7.641", "H 5.911 11.530 7.641", "H 0.250 11.529 6.467", "H 5.911 3.830 7.641", "H 0.250 3.830 6.468", "Si 3.823 11.534 18.659", "Si 3.818 1.912 20.020", "Si 5.741 9.611 21.385", "Si 5.736 11.539 22.744", "Si 7.659 7.684 24.106", "Si 7.655 9.613 25.459", "Si 1.872 5.766 26.837", "Si 1.864 7.701 28.186", "Si 3.793 3.840 29.567", "Si 3.823 3.835 18.657", "Si 3.819 5.758 20.021", "Si 5.740 1.914 21.383", "Si 5.735 3.836 22.751", "Si 7.660 11.541 24.105", "Si -0.041 1.912 25.475", "Si 1.877 9.616 26.819", "Si 1.878 11.525 28.199", "Si 3.784 7.710 29.543", "Si 3.823 7.684 18.659", "Si 3.818 9.609 20.022", "Si 5.741 5.758 21.384", "Si 5.736 7.684 22.745", "Si 7.660 3.837 24.113", "Si 7.649 5.762 25.475", "Si 1.880 1.910 26.845", "Si 1.871 3.842 28.202", "Si 3.811 11.521 29.549", "Si 7.673 11.534 18.660", "Si 7.668 1.912 20.021", "Si 1.892 9.610 21.385", "Si 1.887 11.538 22.744", "Si 3.810 7.684 24.108", "Si 3.805 9.613 25.462", "Si 5.726 5.765 26.846", "Si 5.720 7.703 28.195", "Si 7.646 3.838 29.571", "Si 7.673 3.835 18.658", "Si 7.668 5.758 20.022", "Si 1.892 1.914 21.384", "Si 1.888 3.837 22.751", "Si 3.810 11.540 24.107", "Si 3.806 1.911 25.479", "Si 5.730 9.613 26.819", "Si 5.733 11.527 28.190", "Si 7.644 7.713 29.559", "Si 7.673 7.684 18.660", "Si 7.668 9.609 20.022", "Si 1.893 5.759 21.384", "Si 1.887 7.683 22.746", "Si 3.810 3.837 24.117", "Si 3.804 5.764 25.479", "Si 5.734 1.911 26.839", "Si 5.722 3.833 28.206", "Si -0.050 11.516 29.563", "Si 3.806 5.793 30.897", "Si 5.696 1.900 32.252", "Si 5.746 3.871 33.536", "Si 7.391 11.517 35.088", "Si 6.956 2.035 36.332", "Si 3.791 9.613 30.937", "Si 5.728 5.830 32.265", "Si 5.849 7.689 33.750", "Si 7.656 3.876 34.893", "Si 0.753 5.661 36.345", "Si 3.773 1.891 30.905", "Si 5.697 9.592 32.327", "Si 5.559 11.542 33.643", "Si 0.148 7.760 35.106", "P 1.468 9.391 36.498", "Si -0.048 5.789 30.906", "Si 1.854 1.849 32.284", "Si 1.858 3.827 33.530", "Si 3.671 11.533 35.086", "Si 3.559 2.045 36.336", "Si 7.640 9.613 30.967", "Si 1.885 5.794 32.249", "Si 1.991 7.691 33.659", "Si 3.800 3.857 34.859", "Si 4.123 5.639 36.363", "Si 7.635 1.891 30.913", "Si 1.881 9.629 32.327", "Si 1.712 11.525 33.752", "Si 3.893 7.699 35.093", "Si 3.863 9.630 36.590", "Ta 2.439 4.225 37.895", "Ta 5.263 3.422 37.897", "Si 7.702 3.837 38.649", "Si 3.683 2.134 39.317", "Si 6.314 5.703 37.343", "Si 4.027 5.529 39.307", "Ta 1.092 6.069 42.049", "Ta 6.423 5.762 40.044", "Ta 4.045 5.452 42.052", "Si 2.349 4.182 40.589", "Si 5.364 3.483 40.587", "Si 5.132 7.680 41.320", "Ta 4.988 0.299 37.821", "Ta 0.198 11.234 37.821", "Si 2.610 11.518 38.677", "Si 6.252 9.854 39.237", "Si 1.385 1.946 37.342", "Si 6.595 1.659 39.274", "Ta 3.666 2.213 42.053", "Ta 1.291 1.900 40.041", "Ta 6.619 1.597 42.052", "Si 4.928 0.319 40.583", "Si 0.236 11.193 40.594", "Si 7.704 3.833 41.322", "Ta 7.544 7.942 37.819", "Ta 2.738 7.432 37.803", "Si 5.117 7.693 38.669", "Si 1.133 6.013 39.269", "Si 6.262 9.752 36.449", "Si 1.464 9.365 39.280", "Ta 6.224 9.919 42.028", "Ta 3.862 9.605 40.035", "Ta 1.486 9.296 42.034", "Si 7.470 8.020 40.603", "Si 2.792 7.347 40.590", "Si 2.582 11.533 41.319", "Si 6.419 5.756 42.882", "Si 2.408 4.099 43.482", "Si 2.734 7.420 43.476", "Ta 7.503 7.997 46.234", "Ta 5.135 7.682 44.193", "Ta 2.772 7.371 46.239", "Si 1.059 6.101 44.802", "Si 5.138 7.682 47.093", "Si 4.081 5.414 44.805", "Si 1.120 6.031 47.677", "Si 3.854 9.607 45.537", "Si 1.450 9.334 47.680", "Ta 6.221 9.953 50.415", "Ta 3.852 9.608 48.412", "Ta 1.478 9.263 50.416", "Si 7.455 8.030 48.999", "Si 3.849 9.608 51.290", "Si 2.813 7.335 48.999", "Si 7.537 7.947 51.902", "Si 2.567 11.532 49.822", "Si 0.160 11.270 51.902", "Ta 2.566 11.533 52.601", "Si 6.188 9.952 53.213", "Si 1.510 9.265 53.213", "Si 1.291 1.908 42.883", "Si 4.976 0.247 43.476", "Si 5.301 3.568 43.482", "Ta 2.368 4.145 46.238", "Ta 7.703 3.832 44.191", "Ta 5.337 3.522 46.239", "Si 3.627 2.253 44.805", "Si 7.702 3.833 47.092", "Si 6.647 1.564 44.803", "Si 3.686 2.180 47.677", "Si 6.420 5.758 45.530", "Si 4.017 5.486 47.679", "Ta 1.088 6.102 50.416", "Ta 6.418 5.757 48.418", "Ta 4.046 5.414 50.415", "Si 2.322 4.182 48.998", "Si 6.415 5.759 51.290", "Si 5.379 3.485 48.999", "Si 2.405 4.097 51.902", "Si 5.134 7.684 49.821", "Si 2.727 7.420 51.902", "Ta 5.132 7.683 52.601", "Si 1.055 6.102 53.213", "Si 4.077 5.415 53.213", "Si 3.856 9.607 42.876", "Si 7.537 7.947 43.476", "Si 0.171 11.266 43.475", "Ta 4.933 0.295 46.237", "Ta 2.573 11.531 44.196", "Ta 0.203 11.217 46.233", "Si 6.191 9.950 44.798", "Si 2.566 11.533 47.093", "Si 1.517 9.264 44.801", "Si 6.254 9.880 47.679", "Si 1.287 1.907 45.530", "Si 6.582 1.636 47.677", "Ta 3.653 2.253 50.415", "Ta 1.285 1.908 48.418", "Ta 6.611 1.565 50.416", "Si 4.888 0.332 48.998", "Si 1.282 1.909 51.290", "Si 0.247 11.184 48.999", "Si 4.971 0.248 51.902", "Si 7.700 3.833 49.820", "Si 5.293 3.570 51.902", "Ta 7.699 3.834 52.601", "Si 3.621 2.252 53.213", "Si 6.643 1.566 53.213"]}, "notes_on_the_results": {"warnings": ["In r²SCAN the fit leaves TaSi₂ under a mean pressure of 10.0 GPa, which can move a misfitting dopant's energy there by tenths of an eV from a relaxed film's.", "In r²SCAN a site about halfway to the interior of Si differs from the like site there by −0.15 eV, so that reference depends on its depth or its neighbours."]}, "run_times": ["r²SCAN relaxation in our DFT code, 31 runs (252 to 253 atoms): 301 to 880 s each on 16 vCPUs (AMD EPYC).", "search of the dopant's sites with the learned potential PET-MAD (252 atoms): 925 s on 16 vCPUs (Intel Xeon).", "r²SCAN single point in our DFT code, 15 runs (2 to 252 atoms): 3 to 646 s each on 16 vCPUs (AMD EPYC).", "r²SCAN single point in our DFT code, 13 runs (252 to 504 atoms): 368 to 1,217 s each on 32 vCPUs (AMD EPYC).", "HSE06 single point in our DFT code, 9 runs (252 atoms): 120 to 587 s each on 32 vCPUs (AMD EPYC).", "HSE06 single point in our DFT code (252 atoms): 223 s on 16 vCPUs (AMD EPYC).", "r²SCAN relaxation in our DFT code, 4 runs (504 atoms): 568 to 884 s each on 32 vCPUs (AMD EPYC).", "r²SCAN band edges of a bulk crystal in our DFT code, 2 runs (2 atoms): 5 s each on 16 vCPUs (AMD EPYC).", "HSE06 band edges of a bulk crystal in our DFT code (2 atoms): 7 s on 16 vCPUs (AMD EPYC)."]}